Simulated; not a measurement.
{"formula": "BaAu2SnTe4", "space_group": "I222", "property": "spin–orbit splittings at the band edges", "method": {"name": "r²SCAN with spin–orbit coupling", "program": "dft", "known_error": "In our tests on 11 semiconductors with no atom heavier than tellurium, r²SCAN's split-off energies were typically 5% under the measured ones (in Carrier and Wei, arXiv:cond-mat/0403409), while its gaps are usually too narrow, and its spin splittings have had only one test against measurement (Sakano et al., arXiv:1205.3005)."}, "notes": ["The bands, and so the gap, were made self-consistent with spin–orbit coupling, with no atom moved.", "Coordinates of k are in the reciprocal axes of the conventional cell.", "The remaining notes are on the crystal's structure and ground state.", "The ground state's two gaps alone don't show whether spin–orbit coupling has inverted the bands.", "Without spin–orbit coupling, a narrow gap in r²SCAN+rVV10 of a compound of Sb, Te, Hg or Tl can be too wide as well as too narrow."], "caution": "Some of these results are doubtful; see the notes after them.", "values": {"r²SCAN_gap_without_the_coupling_eV": 0.12, "r²SCAN_gap_with_the_coupling_eV": 0.11, "valence_top_at": "near k = (0.08, 0, 1)", "conduction_bottom_at": "near k = (0.01, 0.01, 1)", "valence_spin_splitting_meV": 23, "valence_spin_splitting_coefficient_α_eV_Å": 0.54, "conduction_spin_splitting_meV": 7, "conduction_spin_splitting_coefficient_α_eV_Å": 0.36}, "structure": {"cell": {"a": 7.363, "b": 8.464, "c": 8.786}, "sites": [["Ba", "2a", 0, 0, 0], ["Au", "4j", 0, 0.5, 0.167], ["Sn", "2c", 0, 0, 0.5], ["Te", "8k", 0.2199, 0.1892, 0.3184]], "relaxed_in": "r²SCAN+rVV10", "starting_structure": "a calculated one from the Alexandria database"}, "ground_state": {"method": "r²SCAN+rVV10", "program": "dft", "energy_above_hull_meV_per_atom": 37, "magnetic_order": "none"}, "notes_on_the_results": {"notes": ["r²SCAN's gap with the coupling, 0.11 eV, is well under HSE06's with spin–orbit coupling, 0.39, which can make the spin splittings many times too large.", "Without the coupling, neither edge is a threefold level that lies clear of the other bands, so no split-off energy is given.", "Spins at the valence edge: the band's two branches lie 23 meV apart. The edge lies 0.071 Å⁻¹ from the zone-boundary point k = (0, 0, 1), where time reversal makes them meet, and 6.9 meV higher than the band there. Near that point they part by 2αk, with a linear coefficient α of 0.54 eV Å along [0 1 0], 0.16 along [1 0 0], and next to nothing at right angles to both. The edge's offset is partly in a direction with less splitting, and parts the levels only as 0.021 Å⁻¹ would at the largest α. The spins keep mostly to one axis, along [0 1 0]. Their component along it makes up 92% of their squared length, with each direction of k weighted by its splitting squared. Rashba's pattern makes up 0% of the spins' squared length, with the same weights.", "Spins at the conduction edge: the band's two branches lie 6.6 meV apart. The edge lies 0.012 Å⁻¹ from the zone-boundary point k = (0, 0, 1), where time reversal makes them meet, and 1.6 meV lower than the band there. Near that point they part by 2αk, with a linear coefficient α of 0.36 eV Å along [1 0 0], 0.11 along [0 1 0], and next to nothing at right angles to both. The spins keep mostly to one axis, along [1 0 0]. Their component along it makes up 91% of their squared length, with each direction of k weighted by its splitting squared. Rashba's pattern makes up 0% of the spins' squared length, with the same weights."]}, "run_times": {"this_property": ["r²SCAN single point, 2 runs (8 atoms): 11 s (32 k-points) and 21 s (144 k-points) on 4 vCPUs (AMD EPYC).", "r²SCAN single point with band energies (8 atoms, 96 k-points, bands at 90 k-points): 20 s on 16 vCPUs (AMD EPYC).", "r²SCAN single point with band energies, 2 runs (8 atoms, 96 k-points): 19 s (bands at 11 k-points) and 24 s (bands at 15 k-points) on 4 vCPUs (AMD EPYC).", "r²SCAN+SOC single point with band energies (8 atoms, 4×4×4 k-mesh, with a search for the band edges over many further k-points): 70 s on 16 vCPUs (AMD EPYC).", "Together these used 29 vCPU-minutes."]}}